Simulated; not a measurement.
{"formula": "Ti2Rh5Si", "space_group": "Pbam", "property": "orbital make-up of the electronic states", "method": {"name": "r²SCAN, with Löwdin's projections of the states", "program": "our DFT code", "known_error": "In our tests on 61 crystals, our DFT code and VASP agreed within 0.05 eV on a centre and 1 point on a share nine times in ten, but another choice of orbitals often changes a share by 10 to 60% of itself, and typically moves a centre by 0.1 eV, or by 0.3 for an early metal's d and 0.7 for a metal's p."}, "notes": ["Our DFT code projects the states on free atoms' orbitals, made orthogonal by Löwdin's method, and our own script averages over energy, so counts and shares are approximate.", "A shell's centre is the mean energy of the middle 80% of its filled states, over all its element's atoms, and its marks are the means around their 10% and 90% points. Its count includes its share of the bonds, so a formally empty shell has one too.", "Energies are from the Fermi level, and states are counted down to −12 eV, or −17 for Ti 3d and Si 3p. A shell may have gaps between its marks, so its centre is a mean and needn't be a level. Weight in a distant band can pull a mark far out, and the centre too.", "Densities of states are of both spins, and are converged to about 5%, except beside narrow peaks and in dips. Those at the Fermi level are averaged over about 0.1 eV, so beside a steep edge they take in its tail.", "The rest of the states lies in shells that aren't named, such as most elements' outer s, or in no orbital, as between the atoms. Most metals' empty p shells aren't projected on, so their neighbours' counts and shares take in part of that weight."], "values": {"filled_shells": {"Ti 3d": {"electrons_per_atom": 2.7, "centre_eV": -2.92, "lower_mark_eV": -5.2, "upper_mark_eV": -0.9}, "Rh 4d": {"electrons_per_atom": 8.3, "centre_eV": -3.09, "lower_mark_eV": -5.2, "upper_mark_eV": -1.1}, "Si 3p": {"electrons_per_atom": 2.8, "centre_eV": -4.54, "lower_mark_eV": -6.3, "upper_mark_eV": -1.4}}, "states_at_the_fermi_level_per_eV_per_atom": 0.42, "mean_states_per_eV_per_atom_in_ranges_from_the_fermi_level": {"−1.5 to 0 eV": 0.78, "−0.3 to 0 eV": 0.45, "0 to 0.3 eV": 0.37, "0 to 1.5 eV": 0.78}, "shares_at_the_fermi_level_percent": {"Rh 4d": 78, "Ti 3d": 12, "Si 3p": 3, "the rest": 7}, "states_at_the_fermi_level_per_eV_per_atom_of_its_element": {"Ti 3d": 0.21, "Rh 4d": 0.53, "Si 3p": 0.095}}, "structure": {"cell": {"a": 5.35, "b": 10.444, "c": 3.918}, "sites": [["Ti", "4g", 0.1747, 0.1405, 0], ["Rh", "2b", 0, 0, 0.5], ["Rh", "4g", 0.1836, 0.3952, 0], ["Rh", "4h", 0.0773, 0.7399, 0.5], ["Si", "2d", 0, 0.5, 0.5]], "relaxed_in": "r²SCAN", "starting_structure": "a calculated one from the Alexandria database"}, "ground_state": {"method": "r²SCAN", "program": "our DFT code", "energy_above_hull_meV_per_atom": 0, "magnetic_order": "none"}, "notes_on_the_results": {"notes": ["Within 1.5 eV of the Fermi level the density of states, per eV and atom and averaged over about 0.1 eV, is highest (1.74) at +1.25 eV. Within 1.5 eV of the Fermi level it is lowest (0.095) at +0.50 eV."]}, "run_times": {"this_property": ["Our DFT code, r²SCAN single point with density of states (16 atoms, 252 k-points, 1,428-point k-mesh for the density of states): 58 s on 16 vCPUs (AMD EPYC)."]}}